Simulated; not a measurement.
{"formula": "Li5AsS4Br2", "space_group": "Amm2", "property": "spin–orbit splittings at the band edges", "method": {"name": "r²SCAN with spin–orbit coupling", "program": "dft", "known_error": "In our tests on 11 semiconductors with no atom heavier than tellurium, r²SCAN's split-off energies were typically 5% under the measured ones (in Carrier and Wei, arXiv:cond-mat/0403409), while its gaps are usually too narrow, and its spin splittings have had only one test against measurement (Sakano et al., arXiv:1205.3005)."}, "notes": ["The bands, and so the gap, were made self-consistent with spin–orbit coupling, with no atom moved.", "Coordinates of k are in the reciprocal axes of the conventional cell.", "The remaining notes are on the crystal's structure and ground state.", "The gap in r²SCAN is typically 20 to 30% too narrow, by our tests."], "structure": {"cell": {"a": 7.452, "b": 10.695, "c": 6.162}, "sites": [["Li", "2a", 0, 0, 0], ["Li", "8f", 0.2653, 0.1888, 0.48], ["As", "2b", 0.5, 0, 0.0268], ["S", "4c", 0.265, 0, 0.2372], ["S", "4e", 0.5, 0.166, 0.8193], ["Br", "4d", 0, 0.1729, 0.7343]], "relaxed_in": "r²SCAN", "starting_structure": "a calculated one, made by putting other elements into a structure from the Materials Project or the Crystallography Open Database and relaxing it with the learned potential PET-OMat"}, "values": {"r²SCAN_gap_without_the_coupling_eV": 2.42, "r²SCAN_gap_with_the_coupling_eV": 2.42, "valence_top_at": "near k = (0.47, 1, 0.04)", "conduction_bottom_at": "zone-boundary point k = (0, 1, 0)", "valence_spin_splitting_meV": 2, "valence_spin_splitting_coefficient_α_eV_Å": "under 0.05", "conduction_spin_splitting_meV": 0, "conduction_spin_splitting_coefficient_α_eV_Å": "under 0.05"}, "ground_state": {"method": "r²SCAN", "program": "dft", "energy_above_hull_meV_per_atom": 24, "magnetic_order": "none"}, "notes_on_the_results": {"notes": ["Without the coupling, neither edge is a threefold level that lies clear of the other bands, so no split-off energy is given.", "Spins at the valence edge: the band's two branches lie 1.6 meV apart. The edge lies 0.046 Å⁻¹ from the zone-boundary point k = (0.5, 1, 0), where time reversal makes them meet, and under 1 meV higher than the band there. Near that point they have no splitting that is linear in k, or one with a coefficient under 0.05 eV Å. The fit gives about 0.031, which is too small to be resolved here.", "Spins at the conduction edge: the band's two branches lie within 1 meV of each other. Near the zone-boundary point k = (0, 1, 0) they have no splitting that is linear in k, or one with a coefficient under 0.05 eV Å. The fit gives about 0.030, which is too small to be resolved here."]}, "run_times": {"this_property": ["r²SCAN+SOC single point with band energies (12 atoms, 45 k-points, with a search for the band edges over many further k-points): 83 s on 16 vCPUs (Intel Xeon)."]}}